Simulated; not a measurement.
{"formula": "LaFeC2", "space_group": "Amm2", "property": "magnetic ordering temperature, exchange couplings and magnons", "method": {"name": "r²SCAN linear response, with a classical Monte Carlo", "program": "The DFT code and UppASD 6.0.2"}, "notes": ["The spins are turned slightly, with all the electrons free to relax, and the energy is mapped on E = −Σ J e·e over pairs of unit vectors, so a positive J favours parallel spins.", "The model leaves out anisotropy, which can hold a collinear order against a small gain.", "The Curie–Weiss temperature is much rougher than an ordering temperature, and can have the wrong sign where couplings compete.", "A coupling's neighbours are the number of such pairs that an atom of its first site has, on average.", "The remaining notes are on the crystal's structure and ground state.", "r²SCAN puts the magnetic metals Cr, Fe and Co too low in energy beside many of their compounds, so one that has been made can seem unstable, most of all where that element is among its competing phases.", "A non-collinear magnetic order, of which none was calculated, may be lower.", "r²SCAN can give a metal moments that are too large, or that the real one lacks, and can choose the wrong order."], "caution": "Some of these results are doubtful; see the notes after them.", "values": {"neel_temperature_K": null, "mean_field_temperature_K": null, "curie_weiss_temperature_K": -37, "model_keeps_the_order": false, "magnon_bandwidth_meV": null, "mean_spins_with_what_they_induce_μB": {"Fe": 1.87}, "chief_couplings": [{"pair": "Fe–Fe", "distance_Å": 3.78, "neighbours": 2, "spins": "parallel", "J_meV": 35.0}, {"pair": "Fe–Fe", "distance_Å": 3.78, "neighbours": 2, "spins": "opposed", "J_meV": -12.6}, {"pair": "Fe–Fe", "distance_Å": 4.13, "neighbours": 2, "spins": "opposed", "J_meV": -15.8}, {"pair": "Fe–Fe", "distance_Å": 4.59, "neighbours": 2, "spins": "opposed", "J_meV": -26.0}, {"pair": "Fe–Fe", "distance_Å": 5.6, "neighbours": 4, "spins": "parallel", "J_meV": 4.9}, {"pair": "Fe–Fe", "distance_Å": 5.6, "neighbours": 4, "spins": "opposed", "J_meV": 1.0}, {"pair": "Fe–Fe", "distance_Å": 6.18, "neighbours": 4, "spins": "parallel", "J_meV": 5.1}, {"pair": "Fe–Fe", "distance_Å": 7.51, "neighbours": 2, "spins": "opposed", "J_meV": 2.6}, {"pair": "Fe–Fe", "distance_Å": 7.51, "neighbours": 2, "spins": "parallel", "J_meV": -2.3}, {"pair": "Fe–Fe", "distance_Å": 8.27, "neighbours": 2, "spins": "parallel", "J_meV": -2.6}]}, "structure": {"cell": {"a": 4.134, "b": 4.587, "c": 6.014}, "sites": [["La", "2a", 0, 0, 0], ["Fe", "2b", 0.5, 0, 0.407], ["C", "4e", 0.5, 0.1524, 0.7171]], "relaxed_in": "r²SCAN", "starting_structure": "a calculated one, made by putting other elements into a structure from the Materials Project or the Crystallography Open Database and relaxing it with the learned potential PET-OMat"}, "ground_state": {"method": "r²SCAN", "program": "dft", "energy_above_hull_meV_per_atom": 29, "magnetic_order": "antiferromagnetic"}, "notes_on_the_results": {"notes": ["With all its spins parallel, the crystal lies 116 meV per spin above this order in r²SCAN, which is far more than in the model. So its spins don't follow the model, and none of these values can be relied on.", "In this calculation it is an insulator, with a gap of 0.12 eV. That is judged on a k-mesh, between whose points so narrow a gap may close.", "All of one atom's couplings add up to: Fe +198 meV. In such a sum each counts as positive where it favours this order. The model fades them out between 7 and 14 Å, and each sum is of the faded ones, though the chief couplings are given whole. Pairs that the crystal's symmetry relates have different couplings in this order, which no Heisenberg model on a rigid lattice would give. One cause may be that the order strains the cell, so that the pairs' lengths differ from those listed by up to 0.04 Å. The couplings are therefore averaged for all but the magnons, and then add up to: Fe +97.7 meV. In the model, parallel spins lie 54 meV per spin above this order, with the structure held.", "Cooled in UppASD, the model ends in a spiral or canted state, 3.8 meV per spin below this order. That gain is 7.2% of the cooled state's energy. In that state the Fe–Fe pairs at 3.78 Å that are opposed in this order have a mean cosine of 0.00, and the Fe–Fe pairs at 3.78 Å that are parallel in this order have a mean cosine of 0.00.", "In a classical Monte Carlo (UppASD) the cooled state orders at 250 K, against 406 K in mean field. Since that state isn't the collinear order that was calculated, neither of its temperatures is given as a value. Couplings from small turns may not hold so far from the calculated order, so they suggest only that turning some spins would lower it.", "The response is on a k-mesh of 288 points, with a smearing of 0.05 eV. The DFT code warned that this smearing is too wide for a gap on that mesh, so the couplings may be far from those at 0 K.", "The remaining notes are on the crystal's structure and ground state.", "In its magnetic order, a distortion strains the crystal by up to 0.8% and shifts atoms by up to 0.03 Å, which is averaged out in the structure that is given."]}, "run_times": {"this_property": ["r²SCAN single point (8 atoms, 144 k-points, spin-polarised, light settings): 22 s on 4 vCPUs (Intel Xeon).", "r²SCAN single point with exchange couplings (8 atoms, 288 k-points, spin-polarised): 78 s on 16 vCPUs (Intel Xeon).", "UppASD, classical Heisenberg Monte Carlo temperature scan with the model's ground state and spin waves (2 spins and 200 couplings per cell, supercells of some thousands of spins): 4.0 min on 2 vCPUs (AMD EPYC).", "Together these used 30 vCPU-minutes."]}}